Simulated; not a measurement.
{"solid": "WAl12", "about": "A crystal that was tested as a rival to conductors in their atomic layer deposition. It may be unstable, or no solid at these temperatures. It was relaxed from a database's structure, with no shaking. No other forms were searched, so this needn't be the lowest or the usual one.", "method": "Plane-wave PAW DFT, with no Hubbard U or spin–orbit coupling. rev-vdW-DF2 made the structures, and the other functionals are single points on those. Each energy had a search for lower electronic states, and is extrapolated to no smearing. optB88-vdW is close kin to rev-vdW-DF2, so their agreement shows little, and RPBE has no dispersion, which leaves layered and molecular crystals strained or unbound. Every functional's thermal terms come from rev-vdW-DF2's harmonic phonons (by phonopy), at a fixed volume, with no electronic, magnetic or configurational entropy. Melting, sublimation and other changes of phase are ignored.", "lab_check": "Against 26 measured enthalpies of formation of silicides and aluminides, the mean absolute error was 0.032 eV an atom (5.9% of the mean size) in rev-vdW-DF2, 0.046 (8.6%) in r²SCAN+rVV10, 0.049 (9.1%) in optB88-vdW and 0.026 (4.8%) in RPBE. In rev-vdW-DF2, 226 differences between them of over 0.1 eV an atom (0.29 on average) were 15% off, and 100% had the right sign. So rev-vdW-DF2 met our pass mark (0.07 eV an atom and 15%, with differences under 50% off and 85% right in sign). Other solids weren't checked.", "formation_in_eV_an_atom": {"from": "solid W and solid Al", "static_energy": {"rev-vdW-DF2": -0.085, "r²SCAN+rVV10": -0.064, "optB88-vdW": -0.103, "RPBE": -0.074}, "agreement_on_that": "The methods agree on the sign, and range over 0.04 eV an atom, or 48% of their mean.", "enthalpy_at_298_K": {"rev-vdW-DF2": -0.084, "r²SCAN+rVV10": -0.063, "optB88-vdW": -0.102, "RPBE": -0.072}, "free_energy_at_200_°C": {"rev-vdW-DF2": -0.074, "r²SCAN+rVV10": -0.053, "optB88-vdW": -0.092, "RPBE": -0.062}, "free_energy_at_300_°C": {"rev-vdW-DF2": -0.072, "r²SCAN+rVV10": -0.051, "optB88-vdW": -0.09, "RPBE": -0.06}, "free_energy_at_400_°C": {"rev-vdW-DF2": -0.069, "r²SCAN+rVV10": -0.048, "optB88-vdW": -0.088, "RPBE": -0.058}}, "in_rev-vdW-DF2": {"space_group": "Im-3 (204)", "volume_in_Å³_an_atom": 16.77, "shortest_distances_in_Å": {"Al–Al": 2.784, "Al–W": 2.734}, "structure": {"cell": {"a_Å": 6.567, "b_Å": 6.567, "c_Å": 6.567, "alpha": 109.471, "beta": 109.471, "gamma": 109.471}, "fractional_positions": "Al 0.1868 0.4952 0.3085; Al 0.1217 0.3085 0.8132; Al 0.6915 0.1868 0.8783; Al 0.5048 0.6915 0.8132; Al 0.3085 0.8132 0.1217; Al 0.8783 0.6915 0.1868; Al 0.6915 0.8132 0.5048; Al 0.3085 0.1868 0.4952; Al 0.4952 0.3085 0.1868; Al 0.8132 0.1217 0.3085; Al 0.1868 0.8783 0.6915; Al 0.8132 0.5048 0.6915; W 0.0000 0.0000 0.0000"}, "phonons": {"atoms_in_the_supercell": 52, "highest_in_cm⁻¹_with_no_LO–TO_splitting": 360, "zero_point_energy_in_eV_an_atom": 0.041, "entropy_at_298_K_in_J/K_a_mole_of_formula_units": 343.0}}, "run_times": ["rev-vdW-DF2 relaxation of a crystal (13 atoms): 6 s on 16 vCPUs (AMD EPYC).", "rev-vdW-DF2 single point, with a search for lower electronic states (13 atoms): 10 s on 16 vCPUs (AMD EPYC).", "r²SCAN+rVV10 single point, with a search for lower electronic states (13 atoms): 11 s on 16 vCPUs (AMD EPYC).", "optB88-vdW single point, with a search for lower electronic states (13 atoms): 9 s on 16 vCPUs (AMD EPYC).", "RPBE single point, with a search for lower electronic states (13 atoms): 7 s on 16 vCPUs (AMD EPYC).", "rev-vdW-DF2 forces for phonopy's finite displacements, in the DFT code (52 atoms): 39 s on 16 vCPUs (AMD EPYC)."]}